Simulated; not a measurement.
{"subject": "Segregation of Zr to the coincidence interface of Rh(111) with O-terminated α-quartz SiO2(0001)", "series": ["Guests at the coincidence interface of Rh(111) with O-terminated α-quartz SiO2(0001), in which the guest changes", "Zr at the interfaces of Rh (fcc), in which the other material or the faces that meet changes"], "method": "Plane-wave PAW r²SCAN, at a cutoff of 540 eV, with no spin–orbit coupling, zero-point energy or entropy. The periodic cell has 160 sites and one guest for every 0.81 nm² of the interface, 9.7 Å from its images. Its size is fixed, and its second interface, whose atoms are held, is 14.8 Å away across the Rh. The learned potential PET-MAD proposed forms at the interface from 41 starts. r²SCAN relaxed 9 of those forms, mostly the likeliest to be lowest. The perfect crystal, in a cell of 108 sites, was searched likewise. The starts had the guest both on sites and in holes, and an atom that it replaces goes to the perfect crystal. One of the starts at the interface came from no potential, and had the guest on the wire's outermost site. A guest beside a vacancy wasn't tried, and a large one may lie lower there. Nor was it tried on the sites of the SiO2 or inside that, where it may lie lower. Relaxations ran to 0.015 eV/Å, looser than the program's default, on 6 k-points with a Gaussian smearing of 0.25 eV. Each energy is a single point on 28 k-points, at a smearing of 0.15 eV, with a search for lower electronic states, extrapolated to no smearing. In those the program solves a few k-points and interpolates to the rest, which isn't its default, and the search's trials take a coarser mesh. The other cells' meshes are about as dense. The other methods are such single points on r²SCAN's lowest structures, scaled to their own volume of Rh: PBEsol (510 eV, lengths × 0.9943) and RPBE (510 eV, lengths × 1.0142). Neighbours are an element's atoms up to 1.25 times as far as its nearest. A segregation energy is a form's energy less that of the guest's lowest form in the perfect crystal, so a negative one means that the interface binds it. Whether the guest would dissolve or precipitate isn't tested.", "known_errors": "In our tests on 6 cases at interfaces, twice the area moved the lowest segregation energy by 0.04 eV on average (8% of the mean size, and at most 0.11 eV), and the change in the work of separation by 0.07 eV on average (8% of the mean size, and at most 0.18 eV). Harder searches on other potentials found a form over 0.05 eV lower, in the bulk or at the interface, in none of 20 random cases, and on the faces in 4 of 20. None of those tests had a compound wire or SiO2. ", "lab_check": "Too few measurements could be compared to pass or fail our segregation energies at interfaces. Against the only one, a loosely measured enthalpy at Al's interface with Al₂O₃, r²SCAN bound the guest too weakly, by 57% of the measured size.", "clean_interface": {"method": "r²SCAN", "surface_cells_of_wire_and_partner": [13, 4], "angle_between_their_shortest_lattice_vectors_deg": 13.9, "wire_strain_percent": 0, "partner_principal_strains_percent": [-1.5, -1.5], "wire_thickness_A": 14.8, "partner_thickness_A": 11.1, "wire_atoms_in_a_full_layer": 13, "wire_atoms_added_at_the_interface": 1, "wires_outer_layers": [{"atoms": 1, "spacing_from_the_partners_first_layer_A": -0.61}, {"atoms": 13, "spacing_from_the_partners_first_layer_A": 1.71}], "pairs_across_the_interface": {"Rh-O": {"shortest_A": 1.97, "within_2.5_A": {"pairs_per_nm2": 20.9, "mean_A": 2.13}}, "Rh-Si": {"shortest_A": 2.73, "within_3.04_A": {"pairs_per_nm2": 3.7, "mean_A": 2.9}}}, "parted_face": "The faces keep the interface's own arrangement or number of atoms, so they aren't both perfect.", "work_of_adhesion_against_a_perfect_face_J_m2": 3.69, "work_of_parting_one_layer_within_the_wire_J_m2": 4.72, "bonds_that_the_partners_bare_face_formed_A": {"O-O": [1.61, 1.61, 1.61, 1.61]}, "found_by": "learned potentials' searches over translations and the number of the wire's atoms, with the lowest forms relaxed in r²SCAN. The orientation and termination were chosen, and the interface was kept sharp."}, "in_the_perfect_crystal": [{"form": "in place of Rh", "r²SCAN": {"site_without_the_guest": {"neighbours": "12 Rh at a mean 2.69 Å", "Voronoi_volume_A3": 13.7}, "guest_to_neighbours_A": {"Rh": [2.72, 2.72, 2.72, 2.72, 2.72, 2.72, 2.72, 2.72, 2.72, 2.72, 2.72, 2.72]}, "guest_Voronoi_volume_A3": 14.2, "largest_move_of_the_host_A": 0.04, "guest_Bader_charge_e": 1.73}}], "at_the_interface": [{"form": "in place of Rh, 1.4 Å from the plane, towards the SiO2", "such_places_per_nm2": 1.23, "r²SCAN": {"site_without_the_guest": {"neighbours": "4 O at a mean 2.05 Å and 1 Rh at a mean 2.46 Å", "Voronoi_volume_A3": 12.4}, "guest_to_neighbours_A": {"O": [2.02, 2.07, 2.14, 2.28], "Rh": [2.45]}, "guest_Voronoi_volume_A3": 12.2, "largest_move_of_the_host_A": 1.02, "guest_Bader_charge_e": 2.35, "segregation_energy_eV": -3.61}}, {"form": "interstitial, 1.3 Å from the plane, towards the SiO2", "such_places_per_nm2": 1.23, "r²SCAN": {"nearest_site_of_the_clean_cell_A": 1.46, "guest_to_neighbours_A": {"O": [2.0, 2.03, 2.17, 2.35], "Rh": [2.49, 2.95]}, "guest_Voronoi_volume_A3": 12.4, "largest_move_of_the_host_A": 1.13, "guest_Bader_charge_e": 2.33, "segregation_energy_eV": -2.68}}, {"form": "in place of Rh, 0.7 Å from the plane (the tightest site)", "such_places_per_nm2": 1.23, "r²SCAN": {"site_without_the_guest": {"neighbours": "2 O at a mean 2.09 Å and 9 Rh at a mean 2.76 Å", "Voronoi_volume_A3": 13.0}, "guest_to_neighbours_A": {"O": [2.03, 2.05], "Rh": [2.73, 2.76, 2.78, 2.78, 2.79, 2.89, 3.0, 3.04, 3.06]}, "guest_Voronoi_volume_A3": 13.8, "largest_move_of_the_host_A": 0.35, "guest_Bader_charge_e": 2.08, "segregation_energy_eV": -2.63}}, {"form": "in place of Rh, on the plane", "such_places_per_nm2": 1.23, "r²SCAN": {"site_without_the_guest": {"neighbours": "1 O at a mean 2.26 Å and 9 Rh at a mean 2.68 Å", "Voronoi_volume_A3": 13.5}, "guest_off_that_site_A": 0.8, "guest_to_neighbours_A": {"O": [2.14, 2.15, 2.29], "Rh": [2.71, 2.75, 2.78, 2.79, 2.94, 2.96, 3.3, 3.31], "Si": [2.9, 3.59]}, "guest_Voronoi_volume_A3": 14.2, "largest_move_of_the_host_A": 0.58, "guest_Bader_charge_e": 2.13, "segregation_energy_eV": -2.62}}, {"form": "interstitial, 1.1 Å from the plane, towards the SiO2", "such_places_per_nm2": 1.23, "r²SCAN": {"nearest_site_of_the_clean_cell_A": 1.95, "guest_to_neighbours_A": {"O": [2.06, 2.21, 2.23, 2.28, 2.32], "Rh": [2.36], "Si": [2.63, 3.01, 3.06]}, "guest_Voronoi_volume_A3": 11.3, "largest_move_of_the_host_A": 1.13, "guest_Bader_charge_e": 2.29, "segregation_energy_eV": -2.48}}, {"form": "in place of Rh, 0.3 Å from the plane", "such_places_per_nm2": 1.23, "r²SCAN": {"site_without_the_guest": {"neighbours": "1 O at a mean 2.20 Å and 9 Rh at a mean 2.69 Å", "Voronoi_volume_A3": 14.3}, "guest_off_that_site_A": 0.62, "guest_to_neighbours_A": {"O": [2.08, 2.13], "Rh": [2.67, 2.76, 2.76, 2.77, 2.81, 3.0, 3.07, 3.11, 3.18]}, "guest_Voronoi_volume_A3": 14.4, "largest_move_of_the_host_A": 0.5, "guest_Bader_charge_e": 2.06, "segregation_energy_eV": -2.45}}, {"form": "in place of Rh, on the plane (the roomiest site)", "such_places_per_nm2": 1.23, "r²SCAN": {"site_without_the_guest": {"neighbours": "1 O at a mean 2.27 Å and 9 Rh at a mean 2.69 Å", "Voronoi_volume_A3": 14.9}, "guest_off_that_site_A": 1.01, "guest_to_neighbours_A": {"O": [2.15, 2.26, 2.35, 2.48], "Si": [2.66], "Rh": [2.78, 2.8, 2.87, 2.9, 2.95, 2.96, 3.45]}, "guest_Voronoi_volume_A3": 14.7, "largest_move_of_the_host_A": 0.73, "guest_Bader_charge_e": 2.14, "segregation_energy_eV": -1.99}}], "lowest_form": {"segregation_energy_eV": {"r²SCAN": -3.61, "PBEsol": -3.64, "RPBE": -3.45}, "agreement": "The methods agree on the sign. In r²SCAN, PBEsol and RPBE the interface binds the guest. They span 0.19 eV, or 5% of the largest."}, "cohesion": {"method": "The cell is parted between its two materials by 13 Å of vacuum, with a dipole correction, and relaxed. The change in the work of separation is the guest's energy on the faces less that in its lowest form at the interface (Rice and Wang's measure), so a positive one strengthens it and a negative one embrittles it. This is ideal brittle parting, with no plasticity, and it matters only as far as the guest gathers there. r²SCAN relaxed 3 of the potential's forms on the faces. The two materials stay joined at the cell's second interface.", "lab_check": "This sort missed its lab check, of the sign of a guest's effect on adhesion. With the guest in the lowest form that counted on either face, r²SCAN (in some cases r²SCAN+rVV10) had the right sign in 12 of 13 cases where it lowers a measured adhesion, and in 6 of 11 where it raises one (3 of 11 before we found values on oxides' faces unsound, and stopped counting them). With the guest kept on the wire's face those were 9 of 13 and 9 of 11. Most of the measurements are loose, and a bare face can be far more reactive than a real one.", "doubts": ["The bare oxygen-rich face is far more reactive than a real one, and the lowest way of pairing its oxygens wasn't searched for.", "Some of these results are doubtful; see the notes after them."], "with_the_guest_on_the_face_of_the_wire": {"form": "in place of Rh, in the outermost plane of the face of Rh, which is only of adatoms", "r²SCAN": {"site_without_the_guest": {"neighbours": "3 Rh at a mean 2.45 Å"}, "guest_to_neighbours_A": {"Rh": [2.41, 2.42, 2.42]}, "largest_move_of_the_host_A": 0.03, "guest_Bader_charge_e": 1.35, "change_in_work_function_eV": -0.87, "segregation_energy_eV": -0.57}, "change_in_work_of_separation_eV_per_guest": {"r²SCAN": 3.03, "PBEsol": 2.71, "RPBE": 3.11}, "at_this_coverage": {"r²SCAN": {"J_m2": 0.6, "percent_of_the_clean_work": 15.0}}, "agreement": "The methods agree on the sign. In r²SCAN, PBEsol and RPBE it raises the work of this parting, which may not be the easiest. They span 0.40 eV, or 13% of the largest."}, "with_the_guest_on_the_face_of_the_other_material": "No value is given. That parting may be the easier one.", "notes_on_the_results": {"doubts": ["In r²SCAN, on the faces, the cell without the guest is magnetic, which may be an artefact.", "So its faces are metastable, and the value of a guest that disturbs them is unsure by up to about 3.2 eV.", "The clean cell has one extra Rh atom in a pocket of the oxide, which the cut leaves as a loosely bound adatom. "]}}, "structure": {"about": "The lowest form at the interface, relaxed in r²SCAN, in Å, from the guest outwards. The interface is normal to z.", "cell": [[9.406, 2.327, 0.0], [-6.718, 6.982, 0.0], [1.248, 0.172, 25.909]], "atoms": "Zr 0.00 0.00 0.00; O 0.78 1.86 -0.08; O 2.02 -0.46 -0.05; O -2.04 -0.67 0.00; O -0.29 -1.96 1.13; Rh 0.13 -0.47 -2.40; O -1.41 1.70 1.24; Si -0.37 2.84 0.57; Si -1.89 -2.18 0.59; Rh -1.21 1.87 -2.31; Rh 1.47 1.89 -2.22; Rh -2.51 -0.44 -2.17; Si 0.66 -2.21 2.48; Si 2.92 -1.64 0.59; O 1.17 1.34 2.92; Rh 2.79 -0.39 -2.20; O 2.17 -2.09 1.96; O 0.30 -1.02 3.51; Rh -1.14 -2.79 -2.32; O -1.05 3.63 -0.63; Rh 1.51 -2.77 -2.25; Si -2.85 1.63 2.11; O -2.16 -3.23 -0.59; O 0.41 3.60 1.76; O 2.94 -2.86 -0.49; O -2.68 -2.62 1.90; Si 1.61 2.87 2.61; O -2.92 0.31 3.04; Si 0.82 0.37 4.18; O -4.10 1.65 1.12; O 3.03 2.90 1.88; O 4.36 -1.07 1.06; Rh -1.22 0.34 -4.44; Rh 1.52 0.32 -4.46; Rh 0.18 4.19 -2.33; O 0.40 -3.66 3.08; Rh -3.85 1.86 -2.30; Rh 0.17 -2.08 -4.44; O -2.84 2.91 3.09; O -5.14 -0.40 -0.23; Rh 0.16 2.64 -4.44; O -0.37 1.00 5.06; Rh 4.14 -2.70 -2.19; Rh -2.52 -2.02 -4.44; O 2.13 0.12 5.08; Si -5.49 0.96 0.58; Rh 2.86 -2.01 -4.40; Si -3.91 -0.53 4.03; Rh -5.20 -0.45 -2.19; O 1.67 3.67 4.00; O 4.71 0.67 3.15; Si 5.22 -0.64 2.37; Rh -2.55 2.65 -4.46; Rh 2.85 2.61 -4.36; Rh -3.87 0.29 -4.36; O -1.50 -3.16 4.75; Rh 4.19 0.31 -4.32; Rh 5.58 -0.43 -2.25; Si -0.37 -4.22 4.39; O -3.00 -1.13 5.22; O 3.10 -2.29 4.91; Rh -1.19 -4.38 -4.42; O -1.42 3.37 5.29; Si -0.62 2.23 6.10; O 5.24 -1.85 3.42; Si -2.03 -2.20 5.92; O -6.32 2.05 -0.28; Si 2.79 -1.08 5.95; Rh 0.16 1.08 -6.60; Si 4.37 -2.98 4.17; Rh -1.17 -1.25 -6.60; O -0.80 -1.48 6.66; Rh 1.52 -1.23 -6.63; O -5.08 0.34 4.71; Rh -2.54 1.08 -6.61; Rh -6.54 1.88 -2.23; O 0.80 2.80 6.57; Rh 2.86 1.09 -6.60; Rh -5.23 2.61 -4.42; Rh 5.51 -2.02 -4.41; O 1.76 -1.59 7.06; Rh 0.17 -3.58 -6.62; Rh -1.19 3.42 -6.60; Rh 1.51 3.40 -6.60; Rh -3.87 -1.24 -6.57; O -1.43 1.80 7.41; O -3.82 1.50 6.62; O 4.09 -0.56 6.72; Rh 4.20 -1.24 -6.57; Rh -2.52 -3.56 -6.63; Si 0.34 -1.64 7.80; Rh 2.84 -3.56 -6.61; Si -5.30 1.21 6.07; O 3.26 2.85 7.25; Rh -5.21 1.08 -6.60; Si 1.75 3.00 7.85; Si -2.92 1.51 7.95; O -6.06 2.57 5.62; Rh 0.16 -0.48 -8.80; O 0.18 -0.37 8.83; Rh -1.18 1.85 -8.80; Rh 1.51 1.85 -8.80; Rh -2.53 -0.48 -8.80; O 0.29 -2.98 8.68; O -2.80 0.12 8.82; Rh 2.86 -0.47 -8.80; O 1.55 1.81 8.95; Rh -1.19 -2.81 -8.82; Rh 1.51 -2.80 -8.81; Si 5.25 -0.96 7.80; O 6.62 -0.79 6.99; Rh 0.16 4.18 -8.81; O 1.39 4.36 8.61; Rh -3.87 1.85 -8.80; O -3.65 2.57 8.98; Rh 4.20 -2.81 -8.81; O 5.08 -2.41 8.49; Rh -5.21 -0.48 -8.79; Rh -1.27 -0.34 10.30; Rh 5.54 -0.48 -8.80; O 5.32 0.12 9.05; Rh 1.38 -0.39 10.56; Rh 0.11 2.01 10.56; Rh 0.05 -2.72 10.61; Rh -1.17 0.29 -10.98; Rh 2.76 1.99 10.58; Rh 1.50 0.28 -11.01; Rh -6.55 1.85 -8.80; Rh -2.58 2.07 10.68; Rh 0.15 -2.04 -10.99; Rh -2.66 -2.67 10.57; Rh 2.77 -2.64 10.59; Rh -3.98 -0.28 10.56; Rh 0.17 2.61 -10.99; Rh 4.04 -0.32 10.60; Rh -2.53 -2.02 -11.03; Rh 1.39 4.35 10.56; Rh 2.85 -2.03 -10.99; Rh -2.52 2.62 -11.01; Rh -3.87 0.29 -11.00; Rh 4.19 0.29 -10.97; Rh -1.17 -4.37 -11.00; Rh -5.26 2.00 10.57; Rh 5.42 -2.64 10.47; Rh -5.21 2.62 -10.99; Rh 5.54 -2.04 -11.00; Rh 0.03 -1.08 12.70; Rh -1.25 1.25 12.69; Rh -6.56 0.28 -11.02; Rh 1.41 1.24 12.77; Rh -2.61 -1.07 12.71; Rh 2.74 -1.09 12.68; Rh 0.07 3.58 12.69; Rh -1.31 -3.40 12.69; Rh 1.40 -3.40 12.75; Rh 4.11 1.26 12.69; Rh -3.95 1.23 12.76; Rh 2.76 3.59 12.69; Rh -2.60 3.59 12.76; Rh 5.44 -1.08 12.76"}, "run_times": ["relaxations with the learned potential PET-MAD, which propose the guest's sites, 3 runs (108 to 160 atoms): 189 to 1,025 s each on 16 vCPUs (AMD EPYC, Intel Xeon).", "r²SCAN relaxation, 3 runs (108 to 109 atoms): 141 to 557 s each on 8 vCPUs (AMD EPYC).", "r²SCAN single point, with a search for lower electronic states, in the DFT code, 5 runs (108 to 160 atoms): 40 to 207 s each on one H100.", "r²SCAN single point, with a search for lower electronic states, in the DFT code, 7 runs (108 to 161 atoms): 633 to 2,154 s each on 16 vCPUs (AMD EPYC, AMD EPYC 9755, Intel Xeon).", "PBEsol stresses of the perfect crystal, for its lattice, in the DFT code (1 atoms): 6 s on 16 vCPUs (AMD EPYC).", "PBEsol single point, with a search for lower electronic states, in the DFT code (108 atoms): 153 s on 16 vCPUs (Intel Xeon).", "PBEsol single point, with a search for lower electronic states, in the DFT code, 3 runs (108 to 160 atoms): 26 to 40 s each on one H200.", "RPBE stresses of the perfect crystal, for its lattice, in the DFT code (1 atoms): 5 s on 16 vCPUs (AMD EPYC).", "RPBE single point, with a search for lower electronic states, in the DFT code (108 atoms): 377 s on 16 vCPUs (AMD EPYC 9755).", "RPBE single point, with a search for lower electronic states, in the DFT code, 5 runs (108 to 160 atoms): 22 to 65 s each on one H100.", "r²SCAN relaxation, 5 runs (160 atoms): 19 to 57 s each on one H100.", "r²SCAN relaxation, 15 runs (160 to 161 atoms): 349 to 779 s each on 16 vCPUs (AMD EPYC, AMD EPYC 9755, Intel Xeon, Intel Xeon 6975P-C).", "r²SCAN single point, with a search for lower electronic states, in the DFT code (160 atoms): 61 s on one H200.", "PBEsol single point, with a search for lower electronic states, in the DFT code, 2 runs (160 atoms): 28 to 48 s each on one H100.", "r²SCAN relaxation (160 atoms): 48 s on one H200.", "r²SCAN relaxation, 2 runs (160 atoms): 709 to 850 s each on 32 vCPUs (AMD EPYC)."]}